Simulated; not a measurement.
{"formula": "Ag6RhBr12", "space_group": "R-3", "property": "electric field gradients and quadrupole couplings", "method": {"name": "r²SCAN+rVV10", "program": "dft", "known_error": "In our tests on 74 crystals, 83 quadrupole couplings of various elements lay typically 10% from the measured ones, and within 25% four times in five, though small ones can be far off."}, "notes": ["The gradients are for atoms at rest. Vzz is the tensor's principal value of largest size. A coupling is the size of eQVzz/h, for the isotope's tabulated quadrupole moment Q (Stone, IAEA, INDC(NDS)-0833, 2021). A site's number counts its element's sites in the structure's order."], "caution": "Some of these results are doubtful; see the notes after them.", "values": {"sites": {"Ag": {"Vzz_1e21_V_per_m2": 4.35, "asymmetry": 0.47}, "Rh": {"Vzz_1e21_V_per_m2": 0.6, "asymmetry": 0.0}, "Br1": {"Vzz_1e21_V_per_m2": -29.3, "asymmetry": 0.63, "Vzz_axis": "at 78° to its shortest bond (to Ag)", "isotope": "79Br", "quadrupole_coupling_size_MHz": 218, "highest_NQR_line_MHz": 116}, "Br2": {"Vzz_1e21_V_per_m2": 34.5, "asymmetry": 0.68, "Vzz_axis": "towards a neighbouring Rh", "isotope": "79Br", "quadrupole_coupling_size_MHz": 257, "highest_NQR_line_MHz": 138}}}, "structure": {"cell": {"a": 11.65, "c": 12.681}, "sites": [["Ag", "18f", 0.0328, 0.2676, 0.6526], ["Rh", "3a", 0, 0, 0], ["Br", "18f", 0.0156, 0.1966, 0.3803], ["Br", "18f", 0.0224, 0.1834, 0.8866]], "relaxed_in": "r²SCAN+rVV10", "starting_structure": "a calculated one from the Alexandria database"}, "ground_state": {"method": "r²SCAN+rVV10", "program": "dft", "energy_above_hull_meV_per_atom": 32, "magnetic_order": "none"}, "notes_on_the_results": {"notes": ["By Löwdin's projections, Br1's p orbital along the axis of Vzz holds 1.96 electrons, and the two across it 1.73 each on average; Br2's p orbital along the axis of Vzz holds 1.58 electrons, and the two across it 1.88 each on average. These counts move charge from anions to cations, so they compare only between sites with like neighbours, and to about 0.03 electron. In our tests such counts followed large changes of a gradient, but not always those of about 10%.", "At Ag and Rh, a coarser mesh of k-points may change the gradient by up to a quarter, or by 0.04 × 10²¹ V/m² where it is small.", "The remaining notes are on the crystal's structure and ground state.", "The crystal's relaxation moved far from the starting structure.", "The crystal's strongest bonds, judged by their lengths, formed layers before its relaxation, and now form a three-dimensional network.", "By the formula's charges, there are holes on its Ag or its anions, which r²SCAN+rVV10 may spread too far. So the real crystal may have moments or a gap, as most other salts with such holes do in our calculations."]}, "run_times": {"this_property": ["r²SCAN+rVV10 single point with electric field gradients, 2 runs (19 atoms): 20 s (196 k-points) and 34 s (432 k-points) on 16 vCPUs (Intel Xeon).", "r²SCAN+rVV10 single point (19 atoms, 196 k-points): 36 s on 16 vCPUs (Intel Xeon).", "Together these used 24 vCPU-minutes."]}}